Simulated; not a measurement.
{"formula": "La4O4SeS2", "space_group": "Amm2", "property": "electronic permittivity and Born charges", "method": {"name": "HSE06 perturbation theory, with the ions held, on the structure from r²SCAN", "program": "dft", "known_error": "In our tests of HSE06 on 19 crystals without moments, the electronic permittivity was typically 2% from the measured one, and at worst 35% too low."}, "notes": ["The indices and the reflectance, at normal incidence, hold well below the gap and above the vibrations, and the polarisability is by Clausius and Mossotti's relation. A single permittivity is a mean over directions, and the single index and the reflectance follow from the mean electronic permittivity. The principal indices are listed lowest first, and the birefringence is their spread.", "Tensors have x along a and y in the plane of a and b, and a Born tensor is that of the atom at its site's listed position, with a row for each direction of the field. An element's sites are numbered in the structure's order.", "The structure's stability wasn't tested in HSE06.", "The remaining notes are on the crystal's structure and ground state.", "The gap in r²SCAN is typically 20 to 30% too narrow, by our tests."], "structure": {"cell": {"a": 8.531, "b": 4.068, "c": 13.026}, "sites": [["La", "2a", 0, 0, 0], ["La", "2b", 0.5, 0, 0.011], ["La", "4c", 0.2392, 0, 0.6866], ["O", "2a", 0, 0, 0.5892], ["O", "2b", 0.5, 0, 0.6118], ["O", "4c", 0.246, 0, 0.0866], ["Se", "2a", 0, 0, 0.3113], ["S", "4c", 0.3735, 0, 0.3504]], "relaxed_in": "r²SCAN", "starting_structure": "a calculated one, made by putting other elements into a structure from the Materials Project or the Crystallography Open Database and relaxing it with the learned potential PET-OMat"}, "values": {"electronic_permittivity": 5.26, "refractive_index": 2.29, "principal_refractive_indices": [2.121, 2.209, 2.529], "birefringence": 0.407, "reflectance_below_the_gap": 0.154, "electronic_polarisability_Å3_per_formula_unit": 31.7, "electronic_permittivity_tensor": [[6.39, 0, 0], [0, 4.88, 0], [0, 0, 4.5]], "born_charges_e": [{"site": "La1", "mean": 4.2, "tensor": [[3.91, 0, 0], [0, 4.53, 0], [0, 0, 4.16]]}, {"site": "La2", "mean": 3.97, "tensor": [[3.6, 0, 0], [0, 4.38, 0], [0, 0, 3.94]]}, {"site": "La3", "mean": 4.14, "tensor": [[4.31, 0, -0.06], [0, 4.42, 0], [-0.24, 0, 3.69]]}, {"site": "O1", "mean": -2.9, "tensor": [[-2.69, 0, 0], [0, -3.24, 0], [0, 0, -2.77]]}, {"site": "O2", "mean": -2.82, "tensor": [[-3.13, 0, 0], [0, -2.82, 0], [0, 0, -2.5]]}, {"site": "O3", "mean": -2.82, "tensor": [[-3.09, 0, 0.2], [0, -2.83, 0], [0.19, 0, -2.54]]}, {"site": "Se", "mean": -2.71, "tensor": [[-3.36, 0, 0], [0, -2.65, 0], [0, 0, -2.12]]}, {"site": "S", "mean": -1.19, "tensor": [[-0.39, 0, -0.15], [0, -1.68, 0], [-0.22, 0, -1.51]]}]}, "ground_state": {"method": "r²SCAN", "program": "dft", "energy_above_hull_meV_per_atom": 2, "magnetic_order": "none"}, "run_times": {"this_property": ["HSE06 single point (11 atoms, 24 k-points): 18 s on 16 vCPUs (AMD EPYC).", "HSE06 DFPT permittivity and Born charges with their ground state (11 atoms, 24 k-points, further k-points of its own for the field's response): 2.4 min on 16 vCPUs (AMD EPYC).", "Together these used 43 vCPU-minutes."]}}